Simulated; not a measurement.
{"formula": "K3Ce3ZrS8", "space_group": "R-3m", "property": "effective masses", "method": {"name": "r²SCAN+rVV10 without spin–orbit coupling or phonons, as the bare bands' conductivity masses, averaged over each edge's carriers at 300 K", "program": "The DFT code and BoltzTraP2 26.3.1", "known_error": "We have no test on magnets or on bands as narrow as its holes', whose masses depend strongly on the functional, and whose real carriers often hop as small polarons."}, "notes": ["A carrier's mass is the harmonic mean over directions.", "The distance to the next band is the least at one k-point, among the states within 0.1 eV of the edge.", "The masses are averaged over magnetic domains.", "A density-of-states mass is that of one band with both spins which would hold as many carriers.", "The moments are held in their order, which a real crystal may have lost at 300 K. Another order, even of nearly the same energy, can halve or double a heavy mass.", "Values are capped at 50 mₑ. A heavier mass is only rough, and the interpolation's noise can make it far too light.", "Coordinates of k are in the reciprocal axes of the conventional cell.", "The remaining notes are on the crystal's structure and ground state.", "r²SCAN leaves the 4f electron of trivalent Ce at the Fermi level, which can make an insulator a metal. A partly filled 4f shell has several states in r²SCAN, and a calculation can end in one that is up to 0.1 eV per atom above the lowest.", "Beside the open 4f shell of trivalent Ce, Eu or Yb, the gap in r²SCAN+rVV10 usually opens at the 4f levels, and was 4 to 8 times too narrow in our tests on five oxides.", "r²SCAN+rVV10 can choose the wrong magnetic order, or give one to a crystal that really has none."], "caution": "Some of these results are doubtful; see the notes after them.", "values": {"electron_mass_mₑ": 0.96, "electron_masses_by_direction_mₑ": {"in the ab plane": 0.76, "along c": 1.9}, "electron_density_of_states_mass_mₑ": 0.71, "effective_density_of_conduction_states_at_300_K_per_cm3": 1.5e+19, "conduction_bottom_at": "Γ", "distance_to_the_next_conduction_band_of_its_spin_eV": 0.24, "distance_to_the_conduction_bottom_of_the_other_spin_eV": 0.03, "hole_mass_mₑ": "over 50", "hole_masses_by_direction_mₑ": {"in the ab plane": 44, "along c": "over 50"}, "hole_density_of_states_mass_mₑ": 17, "effective_density_of_valence_states_at_300_K_per_cm3": 1.8e+21, "valence_top_at": "zone-boundary point k = (0, 0, 1.5)", "distance_to_the_next_valence_band_of_its_spin_eV": 0.0, "distance_to_the_valence_top_of_the_other_spin_eV": 0.03}, "structure": {"cell": {"a": 8.213, "c": 22.044}, "sites": [["K", "9d", 0.5, 0, 0.5], ["Ce", "9e", 0.5, 0, 0], ["Zr", "3a", 0, 0, 0], ["S", "6c", 0, 0, 0.2629], ["S", "18h", 0.1528, 0.8472, 0.0655]], "relaxed_in": "r²SCAN+rVV10", "starting_structure": "a calculated one from the Alexandria database"}, "ground_state": {"method": "r²SCAN+rVV10", "program": "dft", "energy_above_hull_meV_per_atom": 24, "magnetic_order": "ferrimagnetic", "kind_of_order_is_decided_in_this_method": false}, "notes_on_the_results": {"notes": ["The valence band comes within 0.02 eV of its top at Γ too.", "Holes, whose edge lies at the zone-boundary point k = (0, 0, 1.5): 44.3 mₑ in the ab plane and 1200 along c, with a harmonic mean of 65. Their band comes within 0.02 eV of that edge at Γ, where the gap counts as direct. Their density-of-states mass, that of one band with both spins which would hold as many carriers as all their valleys do, is 17.4 mₑ. At the edge's own wavevector, the next band of its spin lies 0.08 eV lower. Among the states within 0.1 eV of the edge, that vertical distance falls to zero. The other spin's edge lies about 0.03 eV lower.", "The gap of these bands, 0.46 eV, is well under HSE06's, 2.61, so their edges may be other states than the real ones, or have other shapes.", "The conduction band may be cerium's 4f, which r²SCAN misplaces.", "A check of the slopes at some points suggests that the interpolation makes the holes about 11% too heavy.", "The remaining notes are on the crystal's structure and ground state.", "The magnetic order is undecided, since the lowest states are too close to rank with confidence.", "The magnetic order is in doubt, since the runs that ranked the orders may have filled the orbitals differently."]}, "run_times": {"this_property": ["r²SCAN+rVV10 single point with band energies, 5 runs (15 atoms, 128 k-points, spin-polarised): from 4.8 min (bands at 320 k-points) to 13 min (bands at 126 k-points) on 16 vCPUs, summing to 51 min.", "BoltzTraP2, band interpolation and Boltzmann transport (15 atoms, 9 bands, 238 irreducible k-points): 5 s on 4 vCPUs (Intel Xeon).", "Together these used 14 vCPU-hours."]}}